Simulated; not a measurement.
{"formula": "YScCSe", "space_group": "P-3m1", "property": "relaxed structure and formation energy", "method": {"name": "r²SCAN", "program": "dft", "known_error": "On compounds other than oxides and halides in our tests, it missed measured formation enthalpies by 0.06 eV per atom and volumes by 1.6% on average. Its competing phases and elements may have used any of our builds. Put on one zero, their energies agreed within 0.13 meV per atom in nine of ten, but about one magnetic run in fifty ended in another state."}, "notes": ["A learned potential took the relaxation's first steps, and DFT finished it. No distortion of lower symmetry was looked for, except any that an order of spins or orbitals brings, so the crystal may be unstable against one.", "The hull is built from a list of measured and predicted phases of these elements, in the same method. Most of those were relaxed by a learned potential and then loosely by DFT, which in a few left the potential's cell as it was.", "In our tests the cohesive energies of 22 transition metals missed by 0.4 eV per atom on average, and a compound carries its elements' errors in proportion.", "A label such as C1 counts that element's sites, in the structure's order.", "Our list of phases has no other structure of this formula, so none was compared."], "caution": "Some of these results are doubtful; see the notes after them.", "values": {"formation_energy_eV_per_atom": -1.358, "energy_above_hull_meV_per_atom": 41, "cohesive_energy_eV_per_atom": 5.93, "band_gap_eV": 0.0, "states_at_fermi_level_per_eV_per_atom": 0.02, "unenhanced_sommerfeld_coefficient_mJ_per_K2_per_mol_of_atoms": 0.05, "density_g_per_cm3": 5.09, "volume_Å3_per_atom": 18.33, "magnetic_order": "none", "dimensions_of_bonding": 3, "is_polar": false, "nearest_neighbours_Å": {"Sc–C": 2.41, "Y–C": 2.5, "Sc–Se": 2.78}, "neighbours": {"Y": "3 C at 2.50 Å, 3 Se at 2.92 Å and 9 Y (3 at 3.42 and 6 at 3.64 Å) [YC₃Se₃ octahedron, angles 77 to 94°]", "Sc": "3 C at 2.41 Å, 3 Se at 2.78 Å and 9 Sc (3 at 3.17 and 6 at 3.64 Å) [ScC₃Se₃ octahedron, angles 82 to 98°]", "C1": "6 Y at 2.50 Å", "C2": "6 Sc at 2.41 Å", "Se": "3 Sc at 2.78 Å and 3 Y at 2.92 Å"}, "shortest_distances_of_other_pairs_Å": {"Y–Sc": 3.85}, "lowest_mixture_of_other_formulas": [{"formula": "Sc2CSe", "space_group": "P6_3/mmc", "share_of_atoms": 0.5, "formation_energy_eV_per_atom": -1.387, "structure_is_from": "OQMD"}, {"formula": "Y2CSe", "space_group": "R-3m", "share_of_atoms": 0.5, "formation_energy_eV_per_atom": -1.41, "structure_is_from": "Alexandria"}], "energy_above_that_mixture_meV_per_atom": 41}, "structure": {"cell": {"a": 3.641, "c": 12.774}, "sites": [["Y", "2d", "1/3", "2/3", 0.1057], ["Sc", "2d", "1/3", "2/3", 0.407], ["C", "1a", 0, 0, 0], ["C", "1b", 0, 0, 0.5], ["Se", "2d", "1/3", "2/3", 0.7356]], "relaxed_in": "r²SCAN", "before_relaxation": {"source": "a calculated one from the Open Quantum Materials Database", "space_group": "P-3m1", "cell": {"a": 3.641, "c": 12.818}, "sites": [["Y", "2d", "1/3", "2/3", 0.1056], ["Sc", "2d", "1/3", "2/3", 0.4071], ["C", "1a", 0, 0, 0], ["C", "1b", 0, 0, 0.5], ["Se", "2d", "1/3", "2/3", 0.7357]]}}, "notes_on_the_results": {"notes": ["The states at the Fermi level are averaged over about 0.1 eV. Its bands overlap so little that this average may be what gives it most of them, so they and the Sommerfeld coefficient are only rough.", "Through its 3 C and 3 Se, Y shares a face with 1 Sc, edges with 9 Y, and corners with 3 Y (Y–C–Y 180°) and 6 Sc. Through its 3 C and 3 Se, Sc shares a face with 1 Y, edges with 9 Sc, and corners with 6 Y and 3 Sc (Sc–C–Sc 180°).", "The formation energy is relative to hcp Y (ferromagnetic in r²SCAN, unlike the real metal; the moments lower that metal by about 40 meV per Y atom), hcp Sc (ferromagnetic in r²SCAN, unlike the real metal; the moments lower that metal by about 40 meV per Sc atom), graphite and trigonal Se.", "No lower state came from starting with parallel spins.", "Any gap is under 0.05 eV, as the valence and conduction bands touch or nearly do.", "Its bands, in r²SCAN, touch or overlap only slightly, and that functional can close a real gap."]}, "run_times": {"relaxation_and_ground_state": ["The learned potential PET-MAD, first guess at the structure, which DFT may not use (8 atoms): 10 s on 4 vCPUs (Intel Xeon).", "r²SCAN single point, 5 runs (8 atoms): from 9 s (225 k-points, light settings) to 20 s (784 k-points) on 4 vCPUs (Intel Xeon), summing to 64 s.", "r²SCAN relaxation (8 atoms, 300 k-points, 6 steps): 4 s on 16 vCPUs (AMD EPYC).", "r²SCAN single point with band energies, 2 runs (8 atoms, 363 k-points): 10 s (bands at 182 k-points) and 11 s (bands at 576 k-points) on 16 vCPUs (Intel Xeon).", "r²SCAN single point with band energies (8 atoms, 363 k-points, bands at 21 k-points): 12 s on 4 vCPUs (Intel Xeon).", "Together these used 12 vCPU-minutes."]}}